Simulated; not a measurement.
{"formula": "CuMnO3F", "space_group": "C2/m", "property": "plasma frequency and Fermi velocity", "method": {"name": "r²SCAN+U (U = 3 eV on Cu and 1.7 eV on Mn)", "program": "The DFT code and BoltzTraP2 26.3.1", "known_error": "In our tests on 28 metals, its plasma frequencies missed the measured ones by 13% in the median and were mostly too high, most of all in the magnets Fe and FeSn, at 1.7 and 2.6 times the measured."}, "notes": ["BoltzTraP2 interpolated the bands from 1386 irreducible k-points. The sums over the Fermi surface are at 300 K, without spin–orbit coupling. The plasma frequency is Drude's, unscreened. All electrons are taken to have one mean free path λ, which isn't calculated. Correlations that make electrons heavier are left out.", "These figures depend on the U, and this method can leave a real Mott insulator metallic.", "These are the figures of the magnetic order that is given, and can change much with that order.", "The remaining notes are on the crystal's structure and ground state.", "r²SCAN+U can choose the wrong magnetic order, or give one to a crystal that really has none."], "caution": "Some of these results are doubtful; see the notes after them.", "structure": {"cell": {"a": 8.726, "b": 5.879, "c": 6.038, "beta": 132.34}, "sites": [["Cu", "4e", 0.25, 0.25, 0], ["Mn", "4i", 0.2237, 0, 0.4762], ["O", "4i", 0.0709, 0, 0.8402], ["O", "8j", 0.2241, 0.2533, 0.6697], ["F", "4i", 0.4935, 0, 0.2122]], "relaxed_in": "r²SCAN+U (U = 3 eV on Cu and 1.7 eV on Mn)", "starting_structure": "a calculated one, made by putting other elements into a structure from the Materials Project or the Crystallography Open Database and relaxing it with the learned potential PET-OMat"}, "values": {"plasma_frequency_eV": 0.72, "rms_fermi_velocity_1e5_m_per_s": 1.35, "resistivity_times_mean_free_path_1e-16_ohm_m2": 159, "lowest_plasma_frequency_eV": 0.59, "highest_plasma_frequency_eV": 0.92, "resistivity_times_mean_free_path_along_best_axis_1e-16_ohm_m2": 110, "resistivity_times_mean_free_path_along_worst_axis_1e-16_ohm_m2": 218, "spin_polarisation_of_current_percent": 100}, "ground_state": {"method": "r²SCAN+U", "program": "dft", "energy_above_hull_meV_per_atom": 159, "magnetic_order": "ferromagnetic"}, "notes_on_the_results": {"notes": ["The plasma frequency is 0.92 eV at 6° from c and 0.59 across that direction, with a root mean square of 0.72.", "The resistivity times λ is 110 × 10⁻¹⁶ Ω m² at 9° from c, 189 along b and 218 at 9° from the normal to the bc plane, with a harmonic mean of 159.", "The mean plasma frequency is 0.72 eV for the majority spin and 0.00 eV for the minority spin, which add in squares. In these sums the two spins have 0.10 and 0.00 states per eV and atom. With one relaxation time, the current's spin polarisation is 100%, in favour of the majority spin.", "In this method it has few carriers, whose number rests on a slight overlap of the bands, so these figures are only rough.", "The remaining notes are on the crystal's structure and ground state.", "The crystal's relaxation began in space group Imma with 12 atoms in the primitive cell, and didn't keep that symmetry.", "The crystal comes out as a metal with its U, which suits insulators: a U favours moments, and an order of charges or orbitals that would open a gap can be missed."]}, "run_times": {"this_property": ["r²SCAN+U single point with band energies, 7 runs (12 atoms, 768 k-points, spin-polarised): from 30 s (bands at 186 k-points) to 48 s (bands at 462 k-points) on 16 vCPUs (AMD EPYC), summing to 4.4 min.", "BoltzTraP2, band interpolation and Boltzmann transport, 3 runs (12 atoms, 8 bands): from 5 s (186 irreducible k-points) to 11 s (1,386 irreducible k-points) on 4 vCPUs (AMD EPYC), summing to 22 s.", "Together these used 71 vCPU-minutes."]}}